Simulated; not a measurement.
{"formula": "K2RuO2F4", "space_group": "C2/m", "property": "band gap", "method": {"name": "HSE06, without phonons or spin–orbit coupling, but for the values that name the coupling", "program": "dft", "known_error": "In our tests on 13 compounds of Ru, Rh or Os without moments, to which it gave under 2.3 eV, HSE06's gap was always wider than the measured one, by 0.35 eV on average."}, "notes": ["If this gap lies between the filled and the empty d levels of Ru, excitations within that shell can absorb light far below it.", "HSE06's band edges were sought on its k-mesh, at points where the ground state's bands lie at or near their edges, and where its own levels pointed to a narrower gap. So a place that symmetry doesn't fix is usually taken from those bands, and is only rough.", "Coordinates of k are in the reciprocal axes of the conventional cell."], "values": {"band_gap_eV": 3.13, "gap_type": "indirect", "valence_top_at": "near k = (0.06, 0.49, −0.29)", "conduction_bottom_at": "zone-boundary point k = (0.5, 0.5, −0.5)", "least_direct_gap_eV": 3.16, "least_direct_gap_at": "zone-boundary point k = (0.5, 0.5, −0.5)", "band_gap_with_spin_orbit_eV": 3.13}, "structure": {"cell": {"a": 9.631, "b": 5.915, "c": 4.608, "beta": 91.65}, "sites": [["K", "4i", 0.3404, 0, 0.7051], ["Ru", "2a", 0, 0, 0], ["O", "4i", 0.1347, 0, 0.2503], ["F", "8j", 0.0935, 0.2451, 0.7886]], "relaxed_in": "r²SCAN", "starting_structure": "a calculated one from the Alexandria database"}, "ground_state": {"method": "r²SCAN", "program": "dft", "energy_above_hull_meV_per_atom": 10, "band_gap_eV": 1.45, "magnetic_order": "none"}, "notes_on_the_results": {"notes": ["Spin–orbit coupling doesn't change the gap in r²SCAN on this structure, and so is taken not to change HSE06's."]}, "run_times": {"this_property": ["HSE06 single point with band energies (9 atoms, 126 k-points, bands at 5 k-points): 14 s on 16 vCPUs (Intel Xeon).", "r²SCAN+SOC single point with band energies (9 atoms, 72 k-points, with a search for the band edges over many further k-points): 12 s on 16 vCPUs (Intel Xeon).", "Together these used 6.9 vCPU-minutes.", "Of these, the runs added for a study of the band edges with spin–orbit coupling (methods run: r²SCAN+SOC) used 3.2 vCPU-minutes.", "A calculation may also rest on runs that weren't added for it."]}}